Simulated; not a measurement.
{"formula": "PtSn", "space_group": "P6_3/mmc", "property": "relaxed structure and ground state", "method": {"name": "r²SCAN", "program": "VASP 6.6.1", "in_general": "The crystal is relaxed with density functional theory in VASP, a plane-wave PAW code, using r²SCAN, a meta-GGA functional, with spin. DFT starts from a learned potential's guess (PET-MAD or PET-OMat) where that lies near the starting structure, and from the starting structure too where the guess goes far. A few collinear magnetic orders are tried wherever a moment survives, and the relaxation keeps the starting symmetry unless such an order lowers it. All this is at 0 K, for perfectly ordered crystals, without zero-point energy, spin–orbit coupling, a Hubbard U or long-range dispersion forces. VASP gives the energies, forces and stresses, and our own optimiser moves the atoms and the cell, with the stress corrected for the finite cutoff.", "caveats": ["Grey tin, the reference for Sn, really lies about 0.02 eV per atom below white tin, the metal (Mehl et al., arXiv:2010.07168), and r²SCAN makes that 0.13. So a metal's formation energy can be about 0.1 eV too high for each Sn atom, as our fit to measured intermetallics also finds, with a wide scatter. That changes its energy above competing phases only as far as elemental Sn is one of those competing phases."]}, "notes": ["Grey tin, the reference for Sn, really lies about 0.02 eV per atom below white tin, the metal (Mehl et al., arXiv:2010.07168), and r²SCAN makes that 0.13. So a metal's formation energy can be about 0.1 eV too high for each Sn atom, as our fit to measured intermetallics also finds, with a wide scatter. That changes its energy above competing phases only as far as elemental Sn is one of those competing phases."], "structure": {"cell": {"a": 4.14, "c": 5.474}, "sites": [["Pt", "2a", 0, 0, 0], ["Sn", "2c", "1/3", "2/3", 0.25]], "relaxed_in": "r²SCAN", "starting_structure": "a measured one from the Crystallography Open Database", "before_relaxation": {"space_group": "P6_3/mmc", "cell": {"a": 4.108, "c": 5.45}, "sites": [["Pt", "2a", 0, 0, 0], ["Sn", "2c", "1/3", "2/3", 0.25]]}}, "values": {"volume_Å3_per_atom": 20.31, "density_g_per_cm3": 12.83, "formation_energy_eV_per_atom": -0.607, "cohesive_energy_eV_per_atom": 5.04, "band_gap_eV": 0.0, "magnetic_order": "none"}, "measured": ["Measured at an unlisted temperature: a = 4.108 Å and c = 5.450 Å (Durussel et al., Journal of Alloys and Compounds 215, 175, 1994; COD 1539840). The relaxed volume is 2.0% larger."], "notes_on_the_results": {"notes": ["Relaxed PtSn: space group P6_3/mmc, 4 atoms in the primitive cell, 20.31 Å³ per atom, 12.83 g/cm³", "Neighbours: Pt has 2 Pt at 2.74 Å and 6 Sn at 2.75 Å. Sn has 6 Pt at 2.75 Å. The shortest Sn–Sn distance is 3.63 Å.", "Formation energy: −0.607 eV per atom, from fcc Pt (space group Fm-3m) and grey Sn (space group Fd-3m).", "Cohesive energy: 5.04 eV per atom, from free atoms. The elements' own are Pt 5.65, Sn 3.22. These all leave out spin–orbit coupling, which usually lowers a free atom's energy more than a bound one's, and so would probably lower the crystal's cohesive energy by up to about 0.42 eV per atom.", "Magnetism: no moments. No lower state came from starting with parallel spins.", "Band gap (r²SCAN): none, so it is a metal. The density of states at the Fermi level, averaged over about 0.1 eV, is 0.34 per eV per atom."]}, "run_times": {"this_calculation": ["VASP, r²SCAN single point, 3 runs (4 atoms, light settings): from 35 s (384 k-points) to 72 s (384 k-points, spin-polarised) on 4 vCPUs (Intel Xeon), summing to 2.4 min.", "The learned potential PET-OMat, finite-difference Hessian to precondition DFT's relaxation, 2 runs (4 atoms): 8 to 14 s each on 4 vCPUs.", "VASP, r²SCAN relaxation (4 atoms, 294 k-points, 2 steps): 98 s on 4 vCPUs (Intel Xeon).", "VASP, r²SCAN relaxation (4 atoms, 1,690 k-points, 3 steps): 3.5 min on 16 vCPUs (AMD EPYC).", "VASP, r²SCAN single point with band energies (4 atoms, 700 k-points, bands at 146 k-points): 2.2 min on 4 vCPUs (Intel Xeon).", "Together these used 82 vCPU-minutes."]}}